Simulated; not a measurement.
{"formula": "C10H14Cu2N4O8", "space_group": "P-1", "property": "Bader charges", "method": {"name": "r²SCAN+rVV10, with Bader's analysis of the density", "program": "our DFT code", "known_error": "In our tests on over 100 crystals, our DFT code's and VASP's mean charges of an element differed by 0.01 e in the median, and by about 0.3 e at most, in perchlorates, where our DFT code's match a calculation with all the electrons."}, "notes": ["Sites are numbered by element in the order of the structure's list, and are given only where an element's atoms differ by 0.05 e or more.", "A Bader charge is not an oxidation state: in a salt it's usually smaller, and in an alloy it also counts how the atoms share the space.", "Our own script averages the atoms' charges, and gives any maximum of the density on a bond between two like atoms of a non-metal or metalloid to those atoms.", "The remaining notes are on the crystal's structure and ground state.", "r²SCAN binds monovalent Cu in oxides too weakly against divalent Cu and the metal, by about 0.1 eV for each Cu atom in our test against measurement. So it makes Cu₂O unstable against CuO and Cu, though the real one is stable.", "Without a U, the gap in r²SCAN+rVV10 of a compound with moments on an open d shell can be several times too narrow.", "r²SCAN+rVV10 can choose the wrong magnetic order, or give one to a crystal that really has none."], "caution": "The crystal's structure or ground state is in some doubt; see the notes after the results.", "structure": {"cell": {"a": 6.816, "b": 10.315, "c": 10.348, "alpha": 105.72, "beta": 96.19, "gamma": 100.6}, "sites": [["Cu", "1a", 0, 0, 0], ["Cu", "1g", 0, 0.5, 0.5], ["Cu", "2i", 0.0674, 0.3179, 0.1863], ["C", "2i", 0.1509, 0.7264, 0.3828], ["C", "2i", 0.1669, 0.6124, 0.1761], ["C", "2i", 0.2103, 0.2348, 0.9233], ["C", "2i", 0.2188, 0.025, 0.6553], ["C", "2i", 0.2806, 0.2772, 0.8055], ["C", "2i", 0.2802, 0.1785, 0.6814], ["C", "2i", 0.3432, 0.4173, 0.8169], ["C", "2i", 0.3441, 0.2218, 0.5733], ["C", "2i", 0.4016, 0.4598, 0.7078], ["C", "2i", 0.4018, 0.3613, 0.5855], ["O", "2i", 0.0079, 0.6662, 0.6378], ["O", "2i", 0.034, 0.9671, 0.6379], ["O", "2i", 0.102, 0.1332, 0.1694], ["O", "2i", 0.1845, 0.1078, 0.9143], ["O", "2i", 0.1772, 0.3287, 0.0202], ["O", "2i", 0.2498, 0.734, 0.9404], ["O", "2i", 0.3604, 0.9621, 0.6408], ["O", "2i", 0.4895, 0.7903, 0.7702], ["N", "2i", 0.0974, 0.5944, 0.3702], ["N", "2i", 0.1086, 0.5225, 0.2404], ["N", "2i", 0.1953, 0.7412, 0.2628], ["N", "2i", 0.2487, 0.865, 0.2301], ["H", "2i", 0.0397, 0.0998, 0.239], ["H", "2i", 0.0124, 0.7508, 0.6133], ["H", "2i", 0.1662, 0.8117, 0.4737], ["H", "2i", 0.1498, 0.924, 0.2682], ["H", "2i", 0.1892, 0.5911, 0.0715], ["H", "2i", 0.2714, 0.8034, 0.0287], ["H", "2i", 0.351, 0.765, 0.8866], ["H", "2i", 0.3455, 0.494, 0.9124], ["H", "2i", 0.3474, 0.1449, 0.479], ["H", "2i", 0.3926, 0.9161, 0.2818], ["H", "2i", 0.3645, 0.1695, 0.2051], ["H", "2i", 0.4459, 0.5694, 0.7189], ["H", "2i", 0.4476, 0.3912, 0.4986], ["H", "2i", 0.4299, 0.8462, 0.7211]], "relaxed_in": "r²SCAN+rVV10", "starting_structure": "a measured one from the Crystallography Open Database"}, "values": {"mean_charges_e": {"Cu": 1.22, "C": 0.54, "O": -1.24, "N": -0.84, "H": 0.39}, "charges_of_unlike_sites_e": {"Cu1": 1.22, "Cu2": 1.17, "Cu3": 1.24, "C1": 1.08, "C2": 1.1, "C3": 1.7, "C4": 1.76, "C5": -0.03, "C6": -0.06, "C7": -0.03, "C8": -0.03, "C9": -0.05, "C10": -0.05, "O1": -1.16, "O2": -1.28, "O3": -1.19, "O4": -1.22, "O5": -1.24, "O6": -1.27, "O7": -1.28, "O8": -1.27, "N1": -0.82, "N2": -0.8, "N3": -1.0, "N4": -0.75, "H1": 0.62, "H2": 0.59, "H3": 0.23, "H4": 0.46, "H5": 0.22, "H6": 0.6, "H7": 0.65, "H8": 0.08, "H9": 0.08, "H10": 0.48, "H11": 0.63, "H12": 0.12, "H13": 0.06, "H14": 0.63}, "mean_basin_volumes_Å3": {"Cu": 11.8, "C": 8.6, "O": 16.1, "N": 11.8, "H": 3.5}}, "ground_state": {"method": "r²SCAN+rVV10", "program": "our DFT code", "energy_above_hull_meV_per_atom": 220, "magnetic_order": "ferrimagnetic", "kind_of_order_is_decided_in_this_method": false}, "notes_on_the_results": {"notes": ["The remaining notes are on the crystal's structure and ground state.", "Its volume ends 7% smaller than in the measured structure from which it began. The calculation leaves out thermal and zero-point expansion.", "The magnetic order is undecided, since the lowest states are too close to rank with confidence."]}, "run_times": {"this_property": ["Our DFT code, r²SCAN+rVV10 single point with Bader charges (76 atoms, 72 k-points, spin-polarised): 3.5 min on 16 vCPUs (AMD EPYC)."]}}